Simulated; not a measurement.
{"series": "XPS lines: one dangling bond's passivants (at H113, a dangling bond on Si, backed by two Si and one O) in a stack of HfO₂ on Si(001), by the passivant", "what_changes": "the passivant. The atom with the hole differs too, as each member says", "about": "These values are gathered from the members' own records, and the series may have further members that aren't given here. A pair of members is compared in the methods that have both. The methods disagree on it if two put it in opposite orders, each by more than any stated margin, and it's otherwise too close to tell if one is within that margin. Signs are counted likewise. A percentage is null where the mean size is within the margin. Agreement between methods doesn't show that they're right.", "quantities": [{"quantity": "the change that the defect makes in an atom's O 1s binding energy, in eV, with the defect in charge 0", "methods_and_checks": ["XPS binding energies by ΔSCF in VASP 6.6.1, with plane waves to 420 eV and PAW potentials, in the screened hybrid HSE06, the meta-GGA r²SCAN and the GGA PBEsol, each self-consistent. A binding energy is the total energy with one core electron taken from one atom, less the ground state's, with the atoms held. The valence electrons relax about the hole. The hole is spherical and has no spin, and the other core electrons are frozen, so there are no multiplets, spin–orbit splittings, satellites or widths. The structures were relaxed beforehand in our DFT code's HSE06. The runs have the one k-point (¼, ¼, ¼). The electron leaves the cell, and the hole's periodic images are removed by this study's own solution of Komsa and Pasquarello's model, with the layers' calculated optical permittivities. That leaves a lone hole at its nearest interface, with the thick layer on each side going on for ever, and with any layer of under 8.5 Å between them as it is. No layer has free carriers. The defect has the lowest form that a search found near its site, from starts that were built by rule or proposed by learned potentials. It's named as it was built, and its bonds show what it became. Only a few of the added and near atoms have a hole. Most near ones were picked for a bond to an added atom or for the largest change of their potential in our DFT code, so they aren't typical. Each charge has the spin that a search for lower electronic states found in our DFT code, and keeps it with the hole. Of the charges that stayed at the defect, those given are up to three that HSE06 has lowest as the Fermi level crosses the gap of Si, with the one at its top, and the neutral one of a bare O vacancy. None under −4 was tried, and those over +4 only for some impurities and added protons. The defect's own images are removed by that model too, with static permittivities, and its cell is lined up with the clean stack at the far atoms. Each binding energy is calculated as a difference from the same line in a gas, and put on an absolute scale by the measured O 1s at 539.9 eV in H₂O (as given in Huang, J. Chem. Theory Comput., 20, 7990, 2024). A shift uses no measured value. The valence edge of Si is its bulk's, at the layer's middle in the clean stack, in each functional's own bands, and a crystal's includes spin–orbit coupling. Its distance from this cell's last filled level is our DFT code's, with r²SCAN's for PBEsol. A measurement from the Fermi level is higher by that level's height over the edge. Against measurements, this study's HSE06 values (r²SCAN's at metals) were off on average by 0.32 eV (28.4%) in 55 shifts of atoms at interfaces or defects (with the right sign in 50 of the 51 of 0.3 eV or more), 0.33 eV (12.1%) in 16 shifts between layers (with the right sign in 16 of the 16 of 0.3 eV or more) and 0.42 eV (42% of a typical shift of 1 eV) in 38 lines counted from another element's or from a metal's Fermi level. Our marks are 25% with nine right signs in ten for each of the first two groups, and 0.5 eV for the third. By those, the first misses. Without GeO₂'s values, whose miss led us to change Ge's PAW file, the first group was 0.29 eV (26.6%) off, and the first misses. 49 more measured values have no calculated one. A measured peak's assignment to a bonding is itself often inferred, and some were measured on another shell, as Ga's and Ge's 3d. Of the shifts in the first two groups, O's 12 were 0.50 eV (32.1%) off. As a test of the frozen core, HSE06's shifts between gas molecules were set against all-electron ΔSCF in PySCF: O 1s was, on average over 15 shifts, 0.02 eV (1%) off. Each value is one atom's, in one small model, and atoms of one bonding differ by a few tenths of an eV in a glass. The core is frozen but for the hole."], "members": [{"member": "a dangling bond on Si, backed by two Si and one O, with B in place of the Si (built at H113 and Si102), 0.9 Å into the Si from interface 1: O107, bonded to the added B, with bonds to one B and one Si", "HSE06": 0.38, "r²SCAN": 0.35, "PBEsol": 0.35}, {"member": "a dangling bond on Si, backed by two Si and one O, with NH₂ (built at H113), 0.4 Å into the amorphous HfO₂ from interface 1: O199, 3.2 Å from the defect's centre, with bonds to three Hf", "HSE06": -0.11, "r²SCAN": -0.11, "PBEsol": -0.1}, {"member": "a dangling bond on Si, backed by two Si and one O, with P in place of the Si (built at H113 and Si102), 0.4 Å into the Si from interface 1: O107, bonded to the added P, with bonds to one P and one Si", "HSE06": 0.12, "r²SCAN": 0.12, "PBEsol": 0.13}, {"member": "a dangling bond on Si, backed by two Si and one O, with Sb in place of the Si (built at H113 and Si102), 0.1 Å into the Si from interface 1: O107, bonded to the added Sb, with bonds to one Sb and one Si", "HSE06": -0.79, "r²SCAN": -0.8, "PBEsol": -0.75}], "agreement": {"margin": 0.1, "all methods": {"on_each_member's_sign": {"agree": 3, "disagree": 0, "too_close_to_tell": 1}, "on_each_pair's_order": {"agree": 6, "disagree": 0}}, "r²SCAN against HSE06": {"on_each_member's_sign": {"agree": 4, "disagree": 0}, "on_each_pair's_order": {"agree": 6, "disagree": 0}, "mean_difference": -0.01, "mean_absolute_difference_as_percent_of_the_mean_size": 2.9, "mean_absolute_difference_in_changes_between_members_as_percent_of_their_mean_size": 2.7}, "PBEsol against HSE06": {"on_each_member's_sign": {"agree": 3, "disagree": 0, "too_close_to_tell": 1}, "on_each_pair's_order": {"agree": 6, "disagree": 0}, "mean_difference": 0.0075, "mean_absolute_difference_as_percent_of_the_mean_size": 6.4, "mean_absolute_difference_in_changes_between_members_as_percent_of_their_mean_size": 5.6}}}, {"quantity": "the change that the defect makes in an atom's Si 2p binding energy, in eV, with the defect in charge 0", "methods_and_checks": ["XPS binding energies by ΔSCF in VASP 6.6.1, with plane waves to 420 eV and PAW potentials, in the screened hybrid HSE06, the meta-GGA r²SCAN and the GGA PBEsol, each self-consistent. A binding energy is the total energy with one core electron taken from one atom, less the ground state's, with the atoms held. The valence electrons relax about the hole. The hole is spherical and has no spin, and the other core electrons are frozen, so there are no multiplets, spin–orbit splittings, satellites or widths. The structures were relaxed beforehand in our DFT code's HSE06. The runs have the one k-point (¼, ¼, ¼). The electron leaves the cell, and the hole's periodic images are removed by this study's own solution of Komsa and Pasquarello's model, with the layers' calculated optical permittivities. That leaves a lone hole at its nearest interface, with the thick layer on each side going on for ever, and with any layer of under 8.5 Å between them as it is. No layer has free carriers. The defect has the lowest form that a search found near its site, from starts that were built by rule or proposed by learned potentials. It's named as it was built, and its bonds show what it became. Only a few of the added and near atoms have a hole. Most near ones were picked for a bond to an added atom or for the largest change of their potential in our DFT code, so they aren't typical. Each charge has the spin that a search for lower electronic states found in our DFT code, and keeps it with the hole. Of the charges that stayed at the defect, those given are up to three that HSE06 has lowest as the Fermi level crosses the gap of Si, with the one at its top, and the neutral one of a bare O vacancy. None under −4 was tried, and those over +4 only for some impurities and added protons. The defect's own images are removed by that model too, with static permittivities, and its cell is lined up with the clean stack at the far atoms. Each binding energy is calculated as a difference from the same line in a gas, and put on an absolute scale by the measured Si 2p at 107.3 eV in SiH₄ (as given in Ozaki, arXiv:1607.05544, 2016). A shift uses no measured value. The valence edge of Si is its bulk's, at the layer's middle in the clean stack, in each functional's own bands, and a crystal's includes spin–orbit coupling. Its distance from this cell's last filled level is our DFT code's, with r²SCAN's for PBEsol. A measurement from the Fermi level is higher by that level's height over the edge. Against measurements, this study's HSE06 values (r²SCAN's at metals) were off on average by 0.32 eV (28.4%) in 55 shifts of atoms at interfaces or defects (with the right sign in 50 of the 51 of 0.3 eV or more), 0.33 eV (12.1%) in 16 shifts between layers (with the right sign in 16 of the 16 of 0.3 eV or more) and 0.42 eV (42% of a typical shift of 1 eV) in 38 lines counted from another element's or from a metal's Fermi level. Our marks are 25% with nine right signs in ten for each of the first two groups, and 0.5 eV for the third. By those, the first misses. Without GeO₂'s values, whose miss led us to change Ge's PAW file, the first group was 0.29 eV (26.6%) off, and the first misses. 49 more measured values have no calculated one. A measured peak's assignment to a bonding is itself often inferred, and some were measured on another shell, as Ga's and Ge's 3d. Of the shifts in the first two groups, Si's 36 were 0.20 eV (10.8%) off. As a test of the frozen core, HSE06's shifts between gas molecules were set against all-electron ΔSCF in PySCF: Si 2p was, on average over 5 shifts, 0.26 eV (12%) too large. Each value is one atom's, in one small model, and atoms of one bonding differ by a few tenths of an eV in a glass. The core is frozen but for the hole."], "members": [{"member": "a dangling bond on Si, backed by two Si and one O, with B in place of the Si (built at H113 and Si102), 0.9 Å into the Si from interface 1: Si94, bonded to the added B, with bonds to three Si and one B", "HSE06": -0.04, "r²SCAN": -0.04, "PBEsol": -0.04}, {"member": "a dangling bond on Si, backed by two Si and one O, with NH₂ (built at H113), 0.4 Å into the amorphous HfO₂ from interface 1: Si102, bonded to the added N, with bonds to two Si, one N and one O", "HSE06": 0.21, "r²SCAN": 0.22, "PBEsol": 0.21}, {"member": "a dangling bond on Si, backed by two Si and one O, with P in place of the Si (built at H113 and Si102), 0.4 Å into the Si from interface 1: Si93, bonded to the added P, with bonds to three Si and one P", "HSE06": 0.28, "r²SCAN": 0.27, "PBEsol": 0.24}, {"member": "a dangling bond on Si, backed by two Si and one O, with Sb in place of the Si (built at H113 and Si102), 0.1 Å into the Si from interface 1: Si94, bonded to the added Sb, with bonds to three Si and one Sb", "HSE06": 0.13, "r²SCAN": 0.12, "PBEsol": 0.11}], "agreement": {"margin": 0.1, "all methods": {"on_each_member's_sign": {"agree": 3, "disagree": 0, "too_close_to_tell": 1}, "on_each_pair's_order": {"agree": 4, "disagree": 0, "too_close_to_tell": 2}}, "r²SCAN against HSE06": {"on_each_member's_sign": {"agree": 3, "disagree": 0, "too_close_to_tell": 1}, "on_each_pair's_order": {"agree": 4, "disagree": 0, "too_close_to_tell": 2}, "mean_difference": -0.0025, "mean_absolute_difference_as_percent_of_the_mean_size": 4.5, "mean_absolute_difference_in_changes_between_members_as_percent_of_their_mean_size": 6.7}, "PBEsol against HSE06": {"on_each_member's_sign": {"agree": 3, "disagree": 0, "too_close_to_tell": 1}, "on_each_pair's_order": {"agree": 4, "disagree": 0, "too_close_to_tell": 2}, "mean_difference": -0.015, "mean_absolute_difference_as_percent_of_the_mean_size": 9.1, "mean_absolute_difference_in_changes_between_members_as_percent_of_their_mean_size": 13.5}}}]}